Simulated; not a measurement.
{"formula": "Ba2Eu2BiAsO", "space_group": "I4mm", "property": "magnetic ground state among collinear orders", "method": {"name": "r²SCAN+rVV10", "program": "dft", "known_error": "On compounds whose moments are Eu's in our tests, it told rightly whether a magnet has a net moment or is an antiferromagnet in 40 of 65, gave a net moment to 25 of the 51 antiferromagnets, and gave moments to all 6 that have no magnetic order. Its competing phases and elements may have used any of our builds. Put on one zero, their energies agreed within 0.13 meV per atom in nine of ten, but about one magnetic run in fifty ended in another state."}, "notes": ["The moments are spins alone, and a site's is that within a sphere whose radius is about 0.4 of its atom's shortest bond.", "The values with spin–orbit coupling rest on a further run, with no atom moved and the spins started along c. All the others leave it out.", "The polarisation is averaged over about 0.1 eV.", "r²SCAN can make the volume of a compound of divalent Eu 5% too small."], "caution": "Some of these results are doubtful; see the notes after them.", "structure": {"cell": {"a": 4.92, "c": 17.592}, "sites": [["Ba", "2a", 0, 0, 0], ["Ba", "2a", 0, 0, 0.3428], ["Eu", "4b", 0, 0.5, 0.1594], ["Bi", "2a", 0, 0, 0.7957], ["As", "2a", 0, 0, 0.54], ["O", "2a", 0, 0, 0.1553]], "relaxed_in": "r²SCAN+rVV10", "starting_structure": "a calculated one from the Open Quantum Materials Database"}, "values": {"magnetic_order": "ferromagnetic", "kind_of_order_is_decided_in_this_method": false, "net_moment_μB_per_formula_unit": 13.98, "magnetisation_T": 0.77, "site_moments_μB": {"Eu": 6.65, "Bi": -0.05, "As": -0.07, "O": -0.08}, "spin_polarisation_at_fermi_level_percent": 65, "with_spin_orbit": {"sizes_of_spin_moments_μB": {"Eu": 6.62}, "net_spin_moment_μB_per_formula_unit": 13.93}, "without_it_on_the_same_k_points": {"sizes_of_spin_moments_μB": {"Eu": 6.65}, "net_spin_moment_μB_per_formula_unit": 13.97}, "list_of_orders": [{"order": "parallel spins", "energy_meV_per_magnetic_atom": 0}, {"order": "spins opposed in none of the Eu–Eu pairs at 3.48 Å, none at 4.92 Å and all at 8.80 Å", "energy_meV_per_magnetic_atom": 0.4}, {"order": "spins opposed in 1/4 of the Eu–Eu pairs at 3.48 Å, half at 4.92 Å and none at 8.80 Å", "energy_meV_per_magnetic_atom": 19.7}, {"order": "spins opposed in half of the Eu–Eu pairs at 3.48 Å, half at 4.92 Å and half at 8.80 Å", "energy_meV_per_magnetic_atom": 31}, {"order": "spins opposed in half of the Eu–Eu pairs at 3.48 Å, all at 4.92 Å and none at 8.80 Å", "energy_meV_per_magnetic_atom": 32}]}, "ground_state": {"method": "r²SCAN+rVV10", "program": "dft", "energy_above_hull_meV_per_atom": 9}, "notes_on_the_results": {"notes": ["By their coarse meshes of k-points, the list's energies can be several meV off.", "The magnetic order is undecided, since the lowest states are too close to rank with confidence. One of them has opposed spins and no net moment, and the values are for another. The pairs that O bridges at over 140° are Eu–O–Eu at 4.92 Å (177°).", "This is the lowest state found from nine collinear starts. The list's distances and energies, per Eu, are from rougher runs with fewer k-points, on the structure relaxed from parallel spins. With the full k-points, and relaxed only where that promised a gain, the best other state lies 0.2 meV per Eu higher. The list leaves out further states, from +33 up.", "It isn't a half-metal: the minority spin has a gap of 0.75 eV, but the Fermi level lies 0.29 eV above it. r²SCAN puts europium's filled 4f states too high, which often closes a gap, and then makes its magnetic order and spin polarisation unreliable. In that functional the crystal's electrons nearly fill whole bands, so the real one may well be a semiconductor.", "Spin–orbit coupling takes the ground state's density of states at the Fermi level from 0.11 to 0.76 per eV per atom. So large a change may come from a sharp peak, and is then unreliable.", "r²SCAN+rVV10 can choose the wrong magnetic order in a metal."]}}